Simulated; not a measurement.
{"formula": "C12H20Cl2ORuS", "space_group": "P-1", "property": "electric field gradients and quadrupole couplings", "method": {"name": "r²SCAN+rVV10", "program": "dft", "known_error": "In our tests on 74 crystals, 83 quadrupole couplings of various elements lay typically 10% from the measured ones, and within 25% four times in five, though small ones can be far off."}, "notes": ["The gradients are for atoms at rest. Vzz is the tensor's principal value of largest size. A coupling is the size of eQVzz/h, for the isotope's tabulated quadrupole moment Q (Stone, IAEA, INDC(NDS)-0833, 2021). A site's number counts its element's sites in the structure's order.", "Our tests had no ²H. Where water or a CH₃, NH₃ or NH₄ group turns, a measured coupling is an average, and can be far smaller.", "The remaining notes are on the crystal's structure and ground state.", "In a crystal of molecules, the gap in r²SCAN+rVV10 was typically 35 to 45% narrower than by G₀W₀ in our tests."], "caution": "Some of these results are doubtful; see the notes after them.", "values": {"sites": {"Ru": {"Vzz_1e21_V_per_m2": 8.46, "asymmetry": 0.13, "isotope": "101Ru", "quadrupole_coupling_size_MHz": 94.1, "highest_NQR_line_MHz": 28.1}, "H1": {"Vzz_1e21_V_per_m2": 2.77, "asymmetry": 0.06, "isotope": "2H", "quadrupole_coupling_size_MHz": 0.191, "highest_NQR_line_MHz": 0.146}, "H2": {"Vzz_1e21_V_per_m2": 2.73, "asymmetry": 0.04, "isotope": "2H", "quadrupole_coupling_size_MHz": 0.188, "highest_NQR_line_MHz": 0.143}, "H3": {"Vzz_1e21_V_per_m2": 2.7, "asymmetry": 0.04, "isotope": "2H", "quadrupole_coupling_size_MHz": 0.187, "highest_NQR_line_MHz": 0.142}, "H4": {"Vzz_1e21_V_per_m2": 2.66, "asymmetry": 0.03, "isotope": "2H", "quadrupole_coupling_size_MHz": 0.184, "highest_NQR_line_MHz": 0.139}, "H5": {"Vzz_1e21_V_per_m2": 2.71, "asymmetry": 0.06, "isotope": "2H", "quadrupole_coupling_size_MHz": 0.188, "highest_NQR_line_MHz": 0.143}, "H6": {"Vzz_1e21_V_per_m2": 2.82, "asymmetry": 0.02, "isotope": "2H", "quadrupole_coupling_size_MHz": 0.195, "highest_NQR_line_MHz": 0.147}, "H7": {"Vzz_1e21_V_per_m2": 2.76, "asymmetry": 0.01, "isotope": "2H", "quadrupole_coupling_size_MHz": 0.191, "highest_NQR_line_MHz": 0.144}, "H8": {"Vzz_1e21_V_per_m2": 2.71, "asymmetry": 0.03, "isotope": "2H", "quadrupole_coupling_size_MHz": 0.188, "highest_NQR_line_MHz": 0.142}, "H9": {"Vzz_1e21_V_per_m2": 2.72, "asymmetry": 0.04, "isotope": "2H", "quadrupole_coupling_size_MHz": 0.188, "highest_NQR_line_MHz": 0.143}, "H10": {"Vzz_1e21_V_per_m2": 2.76, "asymmetry": 0.04, "isotope": "2H", "quadrupole_coupling_size_MHz": 0.191, "highest_NQR_line_MHz": 0.145}, "H11": {"Vzz_1e21_V_per_m2": 2.74, "asymmetry": 0.03, "isotope": "2H", "quadrupole_coupling_size_MHz": 0.19, "highest_NQR_line_MHz": 0.143}, "H12": {"Vzz_1e21_V_per_m2": 2.79, "asymmetry": 0.03, "isotope": "2H", "quadrupole_coupling_size_MHz": 0.193, "highest_NQR_line_MHz": 0.146}, "H13": {"Vzz_1e21_V_per_m2": 2.83, "asymmetry": 0.02, "isotope": "2H", "quadrupole_coupling_size_MHz": 0.195, "highest_NQR_line_MHz": 0.147}, "H14": {"Vzz_1e21_V_per_m2": 2.75, "asymmetry": 0.05, "isotope": "2H", "quadrupole_coupling_size_MHz": 0.19, "highest_NQR_line_MHz": 0.145}, "H15": {"Vzz_1e21_V_per_m2": 2.81, "asymmetry": 0.04, "isotope": "2H", "quadrupole_coupling_size_MHz": 0.194, "highest_NQR_line_MHz": 0.147}, "H16": {"Vzz_1e21_V_per_m2": 2.77, "asymmetry": 0.04, "isotope": "2H", "quadrupole_coupling_size_MHz": 0.192, "highest_NQR_line_MHz": 0.146}, "H17": {"Vzz_1e21_V_per_m2": 2.92, "asymmetry": 0.05, "isotope": "2H", "quadrupole_coupling_size_MHz": 0.202, "highest_NQR_line_MHz": 0.154}, "H18": {"Vzz_1e21_V_per_m2": 2.75, "asymmetry": 0.04, "isotope": "2H", "quadrupole_coupling_size_MHz": 0.19, "highest_NQR_line_MHz": 0.144}, "H19": {"Vzz_1e21_V_per_m2": 2.81, "asymmetry": 0.04, "isotope": "2H", "quadrupole_coupling_size_MHz": 0.194, "highest_NQR_line_MHz": 0.148}, "H20": {"Vzz_1e21_V_per_m2": 2.73, "asymmetry": 0.02, "isotope": "2H", "quadrupole_coupling_size_MHz": 0.189, "highest_NQR_line_MHz": 0.142}, "C1": {"Vzz_1e21_V_per_m2": 2.74, "asymmetry": 0.21}, "C2": {"Vzz_1e21_V_per_m2": -1.01, "asymmetry": 0.88}, "C3": {"Vzz_1e21_V_per_m2": 0.63, "asymmetry": 0.56}, "C4": {"Vzz_1e21_V_per_m2": 3.01, "asymmetry": 0.26}, "C5": {"Vzz_1e21_V_per_m2": 0.79, "asymmetry": 0.41}, "C6": {"Vzz_1e21_V_per_m2": 3.31, "asymmetry": 0.12}, "C7": {"Vzz_1e21_V_per_m2": 3.5, "asymmetry": 0.18}, "C8": {"Vzz_1e21_V_per_m2": 2.22, "asymmetry": 0.13}, "C9": {"Vzz_1e21_V_per_m2": 3.0, "asymmetry": 0.16}, "C10": {"Vzz_1e21_V_per_m2": 3.04, "asymmetry": 0.09}, "C11": {"Vzz_1e21_V_per_m2": 3.51, "asymmetry": 0.22}, "C12": {"Vzz_1e21_V_per_m2": 1.11, "asymmetry": 0.33}, "O": {"Vzz_1e21_V_per_m2": 15.4, "asymmetry": 0.1, "isotope": "17O", "quadrupole_coupling_size_MHz": 9.54, "highest_NQR_line_MHz": 2.86}, "S": {"Vzz_1e21_V_per_m2": -10.9, "asymmetry": 0.45, "isotope": "33S", "quadrupole_coupling_size_MHz": 18.2, "highest_NQR_line_MHz": 9.42}, "Cl1": {"Vzz_1e21_V_per_m2": 17.5, "asymmetry": 0.13, "Vzz_axis": "towards a neighbouring Ru", "isotope": "35Cl", "quadrupole_coupling_size_MHz": 34.6, "highest_NQR_line_MHz": 17.4}, "Cl2": {"Vzz_1e21_V_per_m2": 18.4, "asymmetry": 0.07, "Vzz_axis": "towards a neighbouring Ru", "isotope": "35Cl", "quadrupole_coupling_size_MHz": 36.4, "highest_NQR_line_MHz": 18.2}}}, "structure": {"cell": {"a": 7.693, "b": 9.149, "c": 10.727, "alpha": 108.56, "beta": 94.42, "gamma": 97.92}, "sites": [["Ru", "2i", 0.2066, 0.1849, 0.24], ["H", "2i", 0.0656, 0.3795, 0.6406], ["H", "2i", 0.0109, 0.8145, 0.4775], ["H", "2i", 0.0685, 0.646, 0.5116], ["H", "2i", 0.0498, 0.3647, 0.0359], ["H", "2i", 0.1224, 0.0889, 0.9435], ["H", "2i", 0.1476, 0.6504, 0.1222], ["H", "2i", 0.1932, 0.5711, 0.2488], ["H", "2i", 0.1789, 0.4953, 0.8822], ["H", "2i", 0.2047, 0.2964, 0.8396], ["H", "2i", 0.2524, 0.8989, 0.0213], ["H", "2i", 0.3225, 0.1227, 0.5201], ["H", "2i", 0.355, 0.3007, 0.6589], ["H", "2i", 0.3649, 0.628, 0.1641], ["H", "2i", 0.3587, 0.9912, 0.7068], ["H", "2i", 0.3867, 0.4487, 0.9215], ["H", "2i", 0.4063, 0.7236, 0.668], ["H", "2i", 0.4552, 0.4668, 0.2607], ["H", "2i", 0.5022, 0.2793, 0.5346], ["H", "2i", 0.5353, 0.8562, 0.1491], ["H", "2i", 0.4219, 0.9103, 0.289], ["C", "2i", 0.0311, 0.3088, 0.5362], ["C", "2i", 0.1916, 0.4105, 0.0494], ["C", "2i", 0.2262, 0.5738, 0.1522], ["C", "2i", 0.2292, 0.1307, 0.0253], ["C", "2i", 0.2438, 0.4122, 0.9148], ["C", "2i", 0.2824, 0.2962, 0.0936], ["C", "2i", 0.3049, 0.0224, 0.0694], ["C", "2i", 0.3674, 0.2489, 0.554], ["C", "2i", 0.418, 0.3446, 0.2018], ["C", "2i", 0.439, 0.0714, 0.1817], ["C", "2i", 0.4949, 0.2336, 0.2453], ["C", "2i", 0.4858, 0.0445, 0.768], ["O", "2i", 0.2959, 0.4983, 0.4968], ["S", "2i", 0.2275, 0.3293, 0.4613], ["Cl", "2i", 0.0691, 0.9659, 0.2971], ["Cl", "2i", 0.0811, 0.7417, 0.7781]], "relaxed_in": "r²SCAN+rVV10", "starting_structure": "a measured one from the Crystallography Open Database"}, "ground_state": {"method": "r²SCAN+rVV10", "program": "dft", "energy_above_hull_meV_per_atom": 117, "magnetic_order": "none"}, "notes_on_the_results": {"notes": ["By Löwdin's projections, Cl1's p orbital along the axis of Vzz holds 1.65 electrons, and the two across it 1.95 each on average; Cl2's p orbital along the axis of Vzz holds 1.64 electrons, and the two across it 1.95 each on average. These counts move charge from anions to cations, so they compare only between sites with like neighbours, and to about 0.03 electron. In our tests such counts followed large changes of a gradient, but not always those of about 10%.", "Where the asymmetry is near 1, Vzz's sign and axis say little.", "The remaining notes are on the crystal's structure and ground state.", "Its volume ends 7% smaller than in the measured structure from which it began. The calculation leaves out thermal and zero-point expansion."]}, "run_times": {"this_property": ["r²SCAN+rVV10 single point with electric field gradients (74 atoms, 60 k-points): 18 s on 16 vCPUs (AMD EPYC).", "r²SCAN+rVV10 single point (74 atoms, 60 k-points): 51 s on 16 vCPUs (AMD EPYC).", "Together these used 18 vCPU-minutes."]}}